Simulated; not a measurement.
{"formula": "MoRh5Zn4", "space_group": "P4/mmm", "property": "relaxed structure and formation energy", "method": {"name": "r²SCAN", "program": "dft", "known_error": "On alloys and other crystals with few anions or none in our tests, it missed measured formation enthalpies by 0.05 eV per atom and volumes by 1.5% on average. Its competing phases and elements may have used any of our builds. Put on one zero, their energies agreed within 0.13 meV per atom in nine of ten, but about one magnetic run in fifty ended in another state."}, "notes": ["A learned potential took the relaxation's first steps, and DFT finished it. No distortion of lower symmetry was looked for, except any that an order of spins or orbitals brings, so the crystal may be unstable against one.", "The hull is built from a list of measured and predicted phases of these elements, in the same method. Most of those were relaxed by a learned potential and then loosely by DFT, which in a few left the potential's cell as it was.", "In our tests the cohesive energies of 22 transition metals missed by 0.4 eV per atom on average, and a compound carries its elements' errors in proportion.", "The states at the Fermi level are averaged over about 0.1 eV.", "A label such as Rh1 counts that element's sites, in the structure's order.", "The formation energy is relative to bcc Mo, fcc Rh and hcp Zn.", "Our list of phases has no other structure of this formula, so none was compared."], "values": {"formation_energy_eV_per_atom": -0.382, "energy_above_hull_meV_per_atom": 37, "cohesive_energy_eV_per_atom": 4.25, "band_gap_eV": 0.0, "states_at_fermi_level_per_eV_per_atom": 0.54, "unenhanced_sommerfeld_coefficient_mJ_per_K2_per_mol_of_atoms": 1.28, "density_g_per_cm3": 10.7, "volume_Å3_per_atom": 13.53, "magnetic_order": "none", "dimensions_of_bonding": 3, "is_polar": false, "nearest_neighbours_Å": {"Rh–Zn": 2.56, "Mo–Rh": 2.7}, "neighbours": {"Mo": "8 Rh at 2.70 Å and 4 Mo at 2.92 Å", "Rh1": "8 Zn at 2.57 Å and 6 Rh (4 at 2.92 and 2 at 3.08 Å)", "Rh2": "4 Zn at 2.62 Å, 4 Mo at 2.70 Å and 5 Rh (4 at 2.92 and 1 at 3.12 Å)", "Rh3": "8 Zn (4 at 2.56 and 4 at 2.58 Å) and 6 Rh (4 at 2.92, 1 at 3.08 and 1 at 3.12 Å)", "Zn1": "8 Rh (4 at 2.56 and 4 at 2.62 Å) and 4 Zn at 2.92 Å", "Zn2": "8 Rh (4 at 2.57 and 4 at 2.58 Å) and 4 Zn at 2.92 Å"}, "shortest_distances_of_other_pairs_Å": {"Mo–Zn": 3.35}, "lowest_mixture_of_other_formulas": [{"formula": "MoRh6Zn5", "space_group": "Cmmm", "share_of_atoms": 0.9, "formation_energy_eV_per_atom": -0.428, "structure_is_by_analogy": true}, {"formula": "MoRh2Zn", "space_group": "P4/mmm", "share_of_atoms": 0.1, "formation_energy_eV_per_atom": -0.341, "structure_is_from": "Alexandria"}], "energy_above_that_mixture_meV_per_atom": 37}, "structure": {"cell": {"a": 2.918, "c": 15.893}, "sites": [["Mo", "1a", 0, 0, 0], ["Rh", "1d", 0.5, 0.5, 0.5], ["Rh", "2h", 0.5, 0.5, 0.1093], ["Rh", "2h", 0.5, 0.5, 0.306], ["Zn", "2g", 0, 0, 0.2105], ["Zn", "2g", 0, 0, 0.4031]], "relaxed_in": "r²SCAN", "before_relaxation": {"source": "a calculated one from the Alexandria database", "space_group": "P4/mmm", "cell": {"a": 2.941, "c": 16.195}, "sites": [["Mo", "1a", 0, 0, 0], ["Rh", "1d", 0.5, 0.5, 0.5], ["Rh", "2h", 0.5, 0.5, 0.1076], ["Rh", "2h", 0.5, 0.5, 0.3053], ["Zn", "2g", 0, 0, 0.2093], ["Zn", "2g", 0, 0, 0.403]]}}, "notes_on_the_results": {"notes": ["No lower state came from starting with parallel or opposed spins."]}, "run_times": {"relaxation_and_ground_state": ["The learned potential PET-MAD, first guess at the structure, which DFT may not use (10 atoms): 17 s on 4 vCPUs (AMD EPYC).", "r²SCAN single point, 6 runs (10 atoms): from 9 s (288 k-points, light settings) to 21 s (288 k-points, spin-polarised, light settings) on 4 vCPUs (AMD EPYC), summing to 94 s.", "r²SCAN single point, 4 runs (20 atoms, 144 k-points, spin-polarised, light settings): 10 to 17 s each on 16 vCPUs (AMD EPYC), summing to 50 s.", "r²SCAN relaxation (10 atoms, 324 k-points, 5 steps): 7 s on 16 vCPUs (AMD EPYC).", "r²SCAN single point with band energies (10 atoms, 392 k-points, bands at 169 k-points): 9 s on 16 vCPUs (AMD EPYC).", "Together these used 25 vCPU-minutes."]}}